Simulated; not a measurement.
{"formula": "ZrPd4Au3", "space_group": "I4/mmm", "property": "relaxed structure and formation energy", "method": {"name": "r²SCAN", "program": "dft", "known_error": "On alloys and other crystals with few anions or none in our tests, it missed measured formation enthalpies by 0.05 eV per atom and volumes by 1.5% on average. Its competing phases and elements may have used any of our builds. Put on one zero, their energies agreed within 0.13 meV per atom in nine of ten, but about one magnetic run in fifty ended in another state."}, "notes": ["A learned potential took the relaxation's first steps, and DFT finished it. No distortion of lower symmetry was looked for, except any that an order of spins or orbitals brings, so the crystal may be unstable against one.", "The values with spin–orbit coupling rest on a further run, with no atom moved. All the others leave it out.", "The hull is built from a list of measured and predicted phases of these elements, in the same method. Most of those were relaxed by a learned potential and then loosely by DFT, which in a few left the potential's cell as it was.", "In our tests the cohesive energies of 22 transition metals missed by 0.4 eV per atom on average, and a compound carries its elements' errors in proportion.", "The states at the Fermi level are averaged over about 0.1 eV.", "A label such as Au1 counts that element's sites, in the structure's order.", "The formation energy is relative to ω-Zr (lower in r²SCAN than its usual form), fcc Pd (ferromagnetic in r²SCAN, unlike the real metal; the moments lower that metal by about 10 meV per Pd atom) and fcc Au.", "Our list of phases has no other structure of this formula, so none was compared."], "structure": {"cell": {"a": 4.109, "c": 15.634}, "sites": [["Zr", "2a", 0, 0, 0], ["Pd", "8g", 0, 0.5, 0.1219], ["Au", "2b", 0, 0, 0.5], ["Au", "4e", 0, 0, 0.2539]], "relaxed_in": "r²SCAN", "before_relaxation": {"source": "a calculated one from the Alexandria database", "space_group": "I4/mmm", "cell": {"a": 4.137, "c": 15.869}, "sites": [["Zr", "2a", 0, 0, 0], ["Pd", "8g", 0, 0.5, 0.122], ["Au", "2b", 0, 0, 0.5], ["Au", "4e", 0, 0, 0.2535]]}}, "values": {"formation_energy_eV_per_atom": -0.466, "energy_above_hull_meV_per_atom": 18, "cohesive_energy_eV_per_atom": 4.51, "band_gap_eV": 0.0, "states_at_fermi_level_per_eV_per_atom": 0.47, "unenhanced_sommerfeld_coefficient_mJ_per_K2_per_mol_of_atoms": 1.1, "density_g_per_cm3": 13.94, "volume_Å3_per_atom": 16.5, "magnetic_order": "none", "formation_energy_with_spin_orbit_eV_per_atom": -0.471, "band_gap_with_spin_orbit_eV": 0.0, "states_at_fermi_level_with_spin_orbit_per_eV_per_atom": 0.49, "dimensions_of_bonding": 3, "is_polar": false, "nearest_neighbours_Å": {"Pd–Au": 2.8, "Zr–Pd": 2.8}, "neighbours": {"Zr": "8 Pd at 2.80 Å and 4 Au at 2.91 Å [cuboctahedron]", "Pd": "2 Zr at 2.80 Å, 6 Au (2 at 2.80, 2 at 2.83 and 2 at 2.91 Å) and 4 Pd at 2.91 Å [cuboctahedron]", "Au1": "8 Pd at 2.80 Å and 4 Zr at 2.91 Å [cuboctahedron]", "Au2": "8 Pd (4 at 2.83 and 4 at 2.91 Å) and 4 Au at 2.91 Å [cuboctahedron]"}, "lowest_mixture_of_other_formulas": [{"formula": "ZrPd6Au5", "space_group": "Cmmm", "share_of_atoms": 0.5, "formation_energy_eV_per_atom": -0.382, "structure_is_from": "Alexandria"}, {"formula": "ZrPd3Au2", "space_group": "Cmmm", "share_of_atoms": 0.5, "formation_energy_eV_per_atom": -0.585, "structure_is_by_analogy": true}], "energy_above_that_mixture_meV_per_atom": 18}, "notes_on_the_results": {"notes": ["No lower state came from starting with parallel spins."]}, "run_times": {"relaxation_and_ground_state": ["The learned potential PET-MAD, first guess at the structure, which DFT may not use (8 atoms): 12 s on 4 vCPUs (AMD EPYC).", "r²SCAN single point, 5 runs (8 atoms): from 6 s (243 k-points, light settings) to 20 s (800 k-points) on 4 vCPUs (AMD EPYC), summing to 57 s.", "r²SCAN relaxation (8 atoms, 400 k-points, 6 steps): 19 s on 4 vCPUs (AMD EPYC).", "r²SCAN single point with band energies (8 atoms, 400 k-points, bands at 172 k-points): 30 s on 4 vCPUs (AMD EPYC).", "r²SCAN single point with density of states (8 atoms, 147 k-points, 1,176-point k-mesh for the density of states): 14 s on 4 vCPUs (AMD EPYC).", "r²SCAN+SOC single point with density of states (8 atoms, 147 k-points, 1,176-point k-mesh for the density of states): 21 s on 16 vCPUs (AMD EPYC).", "Together these used 14 vCPU-minutes."]}}